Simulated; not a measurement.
{"formula": "TlYCl6", "space_group": "R-3", "property": "refractive index and optical absorption", "method": {"name": "r²SCAN+rVV10 by independent particles, moved to HSE06's gap, without excitons, local fields, phonons or spin–orbit coupling", "program": "dft", "known_error": "In our tests on 54 crystals with direct gaps over 1.2 eV, it missed the refractive index measured below the gap by 3% on average, while Abbe numbers were about a quarter too high, and absorption near the edge was often only half the measured."}, "notes": ["If p, d or f levels of Tl form a band edge, spin–orbit coupling mixes them, which can brighten a weak or forbidden transition, though not one that parity forbids.", "The onsets share the error of HSE06's gap. In our tests on 150 semiconductors to which it gave 1 to 4 eV, HSE06 missed the measured gap by 0.3 eV on average, and was up to about 1 eV too narrow in ionic ones.", "Coordinates of k are in the reciprocal axes of the conventional cell.", "The remaining notes are on the crystal's structure and ground state.", "The gap of a halide in r²SCAN+rVV10 is typically 25 to 35% too narrow, by our tests."], "structure": {"cell": {"a": 6.388, "c": 17.886}, "sites": [["Tl", "3a", 0, 0, 0], ["Y", "3b", 0, 0, 0.5], ["Cl", "18f", 0.004, 0.3257, 0.7495]], "relaxed_in": "r²SCAN+rVV10", "starting_structure": "a calculated one from the Alexandria database"}, "values": {"refractive_index_at_long_wavelengths": 1.97, "electronic_permittivity": 3.87, "refractive_index_at_589_nm": 2.05, "refractive_index_at_589_nm_by_polarisation": {"across c": 2.04, "along c": 2.05}, "birefringence_at_long_wavelengths": 0.001, "birefringence_at_589_nm": 0.004, "abbe_number": 15, "onset_of_direct_absorption_at_1_per_μm_eV": 3.4, "onset_above_band_gap_eV": 0.14, "onset_of_direct_absorption_at_10_per_μm_eV": 3.57, "direct_absorption_at_589_nm_per_μm": 0, "efficiency_of_an_ideal_solar_cell_0.5_μm_thick_by_direct_absorption_percent": 1.7}, "ground_state": {"method": "r²SCAN+rVV10", "program": "dft", "energy_above_hull_meV_per_atom": 44, "magnetic_order": "none"}, "notes_on_the_results": {"notes": ["Every transition is moved up by 0.82 eV, which makes the least direct gap 3.36 eV, as in HSE06. The band gap in HSE06 is 3.25 eV, and without phonons nothing is absorbed between the two.", "The transition across r²SCAN+rVV10's least direct gap, at the zone-boundary point k = (0, 0.5, 1), is forbidden or nearly so: its Kane energy 2|p|²/m is under 0.01 eV. The first transition at that point whose mean Kane energy is 1 eV or more lies 2.01 eV higher.", "The polarisations' onsets lie close together: their spread, from where one reaches 1 per μm to where all do, is 0.06 eV.", "Up to 10 eV, the mean ε₂, smoothed by 0.1 eV, has peaks of 2.8 at 4.0 eV, 4.9 at 6.6 eV, 4.8 at 8.7 eV and 4.5 at 9.3 eV."]}, "run_times": {"this_property": ["HSE06 single point with band energies (8 atoms, 4×4×4 k-mesh, bands at 2 k-points): 25 s on 16 vCPUs (Intel Xeon).", "r²SCAN+rVV10 single point with independent-particle optics (8 atoms, 98 k-points, 77 bands, k·p interpolation between the k-points): 29 s on 4 vCPUs (Intel Xeon).", "r²SCAN+rVV10 single point with independent-particle optics (8 atoms, 98 k-points, 1 k-point for the optics, 23 empty bands): 19 s on 4 vCPUs (Intel Xeon).", "Together these used 9.9 vCPU-minutes."]}}